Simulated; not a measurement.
{"formula": "Sn4As3P", "space_group": "P4/mmm", "property": "electric field gradients and quadrupole couplings", "method": {"name": "r²SCAN", "program": "dft", "known_error": "In our tests on 74 crystals, 83 quadrupole couplings of various elements lay typically 10% from the measured ones, and within 25% four times in five, though small ones can be far off."}, "notes": ["Spin–orbit coupling is left out, which can move the gradients at and beside Sn. In our tests it moved some heavy elements' by next to nothing, and Bi's in Bi₂Se₃ by over half."], "caution": "Some of these results are doubtful; see the notes after them.", "structure": {"cell": {"a": 4.034, "c": 11.42}, "sites": [["Sn", "1a", 0, 0, 0], ["Sn", "1b", 0, 0, 0.5], ["Sn", "2h", 0.5, 0.5, 0.2563], ["As", "1c", 0.5, 0.5, 0], ["As", "2g", 0, 0, 0.2513], ["P", "1d", 0.5, 0.5, 0.5]], "relaxed_in": "r²SCAN", "starting_structure": "a calculated one from the Alexandria database"}, "values": {"sites": null}, "ground_state": {"method": "r²SCAN", "program": "dft", "energy_above_hull_meV_per_atom": 37, "magnetic_order": "none"}, "notes_on_the_results": {"notes": ["The gradients are for atoms at rest. Vzz is the tensor's principal value of largest size, in 10²¹ V/m², and η its asymmetry. C_Q is the size of eQVzz/h, for ⁷⁵As, which has spin 3/2 and Q = +311 mb (Stone, IAEA, INDC(NDS)-0833, 2021). A site's number counts its element's sites in the structure's order. None is given as a value, since a gradient at As didn't settle.", "At As1, Vzz = −1.07 along c (towards a neighbouring Sn) and η = 0, so ⁷⁵As has C_Q = 8.01 MHz and its NQR line at 4.01 MHz.", "The gradient at As2 didn't settle, since its Vzz of about +0.07 changes by 0.22 on a coarser mesh of k-points.", "By Löwdin's projections, As1's p orbital along the axis of Vzz holds 1.22 electrons, and the two across it 1.19 each on average. These counts move charge from anions to cations, so they compare only between sites with like neighbours, and to about 0.03 electron. In our tests an imbalance of under 0.2 electron followed the gradient poorly.", "Vzz at other sites: Sn1 +1.30, Sn2 −3.00, Sn3 +0.93, P +0.46.", "At another element's site that isn't called unsure, a coarser mesh of k-points may change the gradient by up to a quarter, or by 0.04 × 10²¹ V/m² where it is small."]}, "run_times": {"this_property": ["r²SCAN single point with electric field gradients (8 atoms, 2,000 k-points): 9 s on 16 vCPUs (AMD EPYC).", "r²SCAN single point with electric field gradients (8 atoms, 968 k-points): 22 s on 4 vCPUs (AMD EPYC).", "r²SCAN single point (8 atoms, 432 k-points): 19 s on 4 vCPUs (AMD EPYC).", "Together these used 5.1 vCPU-minutes."]}}